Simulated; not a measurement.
{"formula": "CrMnRhZn", "space_group": "F-43m", "property": "magnetocrystalline anisotropy and orbital moments", "method": {"name": "r²SCAN with spin–orbit coupling, by second variation with a local stand-in for r²SCAN's exchange–correlation kernel in the spins' response", "program": "dft", "known_error": "We haven't tested its orbital moments against measurements."}, "notes": ["Orbital moments are means over a site's atoms, within atomic spheres, in second variation, and positive where parallel to the atom's spin.", "The finest k-mesh has 729 points, with 44 empty bands and a smearing of 0.1 eV.", "The remaining notes are on the crystal's structure and ground state.", "r²SCAN puts the magnetic metals Cr, Fe and Co too low in energy beside many of their compounds, so one that has been made can seem unstable, most of all where that element is among its competing phases.", "r²SCAN can give a metal moments that are too large, or that the real one lacks, and can choose the wrong order."], "structure": {"cell": {"a": 6.053}, "sites": [["Cr", "4a", 0, 0, 0], ["Mn", "4c", 0.25, 0.25, 0.25], ["Rh", "4b", 0.5, 0.5, 0.5], ["Zn", "4d", 0.75, 0.75, 0.75]], "relaxed_in": "r²SCAN", "starting_structure": "a calculated one from the Alexandria database"}, "values": {"anisotropy_constant_MJ_per_m3": null, "spin_magnetisation_T": 0.05, "orbital_moments_μB": {"spins along a": {"Cr": -0.006, "Mn": 0.01, "Rh": 0.004}}}, "ground_state": {"method": "r²SCAN", "program": "dft", "energy_above_hull_meV_per_atom": 25, "magnetic_order": "ferrimagnetic"}, "notes_on_the_results": {"notes": ["In the calculated order, spins are opposed in all of the Cr–Mn pairs at 2.62 Å. The real crystal's pattern can be another.", "Spin–orbit coupling is added to the collinear state by second variation. In r²SCAN the spin moments within atomic spheres are Cr −3.34, Mn 3.72, Rh 0.23, Zn −0.04 μB.", "The crystal and its order are cubic, so to second order in the coupling no direction is favoured. The fourth-order constant that is left isn't calculated. In a metal it is usually some hundredths of a MJ/m³, but can be much more where an atom has a large orbital moment."]}, "run_times": {"this_property": ["r²SCAN single point with force-theorem magnetic anisotropy (4 atoms, 9×9×9 k-mesh, spin-polarised): 29 s on 4 vCPUs (Intel Xeon)."]}}